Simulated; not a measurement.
{"formula": "Ba2Cu", "space_group": "C2/m", "property": "magnetic moments under pressure", "method": {"name": "r²SCAN+rVV10, from cells of slightly less and more volume with the shape and atoms relaxed, at 0 K", "program": "dft", "known_error": "In our tests of r²SCAN on three strongly magnetic metals, the net moment's fall with pressure was within 12% of the measured one in two of them, but three times too small in YFe₂, and in 29 crystals whose d ln m/d ln V was 1 or more, another meta-GGA found no magnetic order in half, and typically differed by a factor of two in the rest."}, "notes": ["Its molecules, chains or layers are only weakly bound to one another, so the modulus, and any slope per GPa, is rough.", "The remaining notes are on the crystal's structure and ground state.", "r²SCAN+rVV10 can give a metal moments that are too large, or that the real one lacks, and can choose the wrong order."], "caution": "Some of these results are doubtful; see the notes after them.", "values": {"log_moment_slope_with_log_volume": -1.67, "hydrostatic_bulk_modulus_GPa": 8.4}, "structure": {"cell": {"a": 16.4, "b": 4.487, "c": 7.256, "beta": 101.68}, "sites": [["Ba", "4i", 0.0878, 0, 0.2724], ["Ba", "4i", 0.3402, 0, 0.2086], ["Cu", "4i", 0.26, 0, 0.575]], "relaxed_in": "r²SCAN+rVV10", "starting_structure": "a calculated one from the Alexandria database"}, "ground_state": {"method": "r²SCAN+rVV10", "program": "dft", "energy_above_hull_meV_per_atom": 21, "magnetic_order": "ferromagnetic"}, "notes_on_the_results": {"notes": ["With 2% less and more volume (steps of 0.02 in ln V), and the shape and atoms relaxed, in the same magnetic order, the pressure changes by +0.17 and −0.17 GPa, which is a bulk modulus of 8.4 GPa. Each 1% of volume changes a by 0.18%, b by 0.01% and c by 0.77%, and the angles too.", "The integral of the spin density's size, which is 0.34 μB per atom, changes by +2.70% when squeezed and by −3.97% when stretched, so d ln m/d ln V is −1.67. The net moment changes by +0.015 and −0.030 μB per formula unit.", "Its elastic constants give a hydrostatic bulk modulus of 7.6 GPa instead, so the modulus and any slopes are rough."]}, "run_times": {"this_property": ["r²SCAN+rVV10 relaxation in a fixed cell, 9 runs (6 atoms, 405 k-points, spin-polarised): from 39 s (1 step) to 82 s (4 steps) on 16 vCPUs (AMD EPYC), summing to 9.0 min."]}}